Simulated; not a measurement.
{"formula": "RhCuZn2", "space_group": "I4/mmm", "property": "electric field gradients and quadrupole couplings", "method": {"name": "r²SCAN", "program": "dft", "known_error": "In our tests on 74 crystals, 83 quadrupole couplings of various elements lay typically 10% from the measured ones, and within 25% four times in five, though small ones can be far off."}, "notes": ["The gradients are for atoms at rest. Vzz is the tensor's principal value of largest size. A coupling is the size of eQVzz/h, for the isotope's tabulated quadrupole moment Q (Stone, IAEA, INDC(NDS)-0833, 2021)."], "caution": "Some of these results are doubtful; see the notes after them.", "values": {"sites": {"Rh": {"Vzz_1e21_V_per_m2": 4.15, "asymmetry": 0.0}, "Cu": {"Vzz_1e21_V_per_m2": 3.98, "asymmetry": 0.0, "Vzz_axis": "along c", "isotope": "63Cu", "quadrupole_coupling_size_MHz": 21.2, "highest_NQR_line_MHz": 10.6}, "Zn": {"Vzz_1e21_V_per_m2": -1.84, "asymmetry": 0.0, "isotope": "67Zn", "quadrupole_coupling_size_MHz": 5.44, "highest_NQR_line_MHz": 1.63}}}, "structure": {"cell": {"a": 3.907, "c": 6.768}, "sites": [["Rh", "2a", 0, 0, 0], ["Cu", "2b", 0, 0, 0.5], ["Zn", "4d", 0, 0.5, 0.25]], "relaxed_in": "r²SCAN", "starting_structure": "a calculated one from the Open Quantum Materials Database"}, "ground_state": {"method": "r²SCAN", "program": "dft", "energy_above_hull_meV_per_atom": 38, "magnetic_order": "none"}, "notes_on_the_results": {"notes": ["By Löwdin's projections, Cu's d orbitals hold 9.80 electrons, and dxy + dx²−y² − (dxz + dyz)/2 − dz² is −0.01, with z along the axis of Vzz. These counts move charge from anions to cations, so they compare only between sites with like neighbours, and to about 0.03 electron. A positive imbalance makes Vzz more positive, but uneven p orbitals, which aren't counted, often outweigh it.", "At Rh and Zn, a coarser mesh of k-points may change the gradient by up to a quarter, or by 0.04 × 10²¹ V/m² where it is small.", "The remaining notes are on the crystal's structure and ground state.", "The crystal lies 38 meV per atom above another structure of this formula, one from OQMD in space group P4/mmm."]}, "run_times": {"this_property": ["r²SCAN single point with electric field gradients (4 atoms, 19,200 k-points): 18 s on 16 vCPUs (AMD EPYC).", "r²SCAN single point with electric field gradients (4 atoms, 7,776 k-points): 24 s on 4 vCPUs (AMD EPYC).", "r²SCAN single point (4 atoms, 4,500 k-points): 21 s on 4 vCPUs (AMD EPYC).", "Together these used 7.8 vCPU-minutes."]}}